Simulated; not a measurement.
{"formula": "TlNpH2Cl8", "space_group": "P-1", "property": "band gap", "method": {"name": "HSE06, without phonons or spin–orbit coupling", "program": "dft", "known_error": "We have no test on such magnets, and in our tests on four magnetic dioxides of actinides HSE06 missed the measured gap by 0.3 eV on average."}, "notes": ["Whether the gap is direct is judged in the zone of the magnetic cell, which is twice as large as the crystal's primitive cell and folds its bands.", "Spin–orbit coupling, which is left out, may narrow this gap.", "In our tests on 202 insulators with thallium, it took 0.15 eV off the gap in the median, and up to 1.0.", "HSE06 with spin–orbit coupling isn't set up here for magnets.", "The remaining notes are on the crystal's structure and ground state.", "A partly filled 5f shell has several states in r²SCAN, and a calculation can end in one that is up to 0.1 eV per atom above the lowest, with another gap and another ranking of the magnetic orders.", "The ground state's moments on neptunium are the spins alone, without the orbital moments that spin–orbit coupling brings. The real moments on neptunium, and their order, may be quite different, or they may vanish.", "r²SCAN puts the filled 5f levels of neptunium too high and the empty ones too low, so the real gap may be much wider than r²SCAN's, as it was by 1.5 to 2 eV in our tests of three dioxides.", "r²SCAN+rVV10 can choose the wrong magnetic order, or give one to a crystal that really has none."], "caution": "The crystal's structure or ground state is in some doubt; see the notes after the results.", "values": {"band_gap_eV": 2.61, "gap_type": "indirect", "least_direct_gap_eV": 2.67, "band_gap_with_spin_orbit_eV": null}, "structure": {"cell": {"a": 6.233, "b": 6.37, "c": 7.908, "alpha": 74.31, "beta": 81.86, "gamma": 82.22}, "sites": [["Tl", "1a", 0, 0, 0], ["Np", "1g", 0, 0.5, 0.5], ["H", "2i", 0.4012, 0.1595, 0.2747], ["Cl", "2i", 0.2204, 0.125, 0.5607], ["Cl", "2i", 0.323, 0.6742, 0.3232], ["Cl", "2i", 0.1112, 0.5492, 0.7787], ["Cl", "2i", 0.4475, 0.2138, 0.1043]], "relaxed_in": "r²SCAN+rVV10", "starting_structure": "a calculated one from the Alexandria database"}, "ground_state": {"method": "r²SCAN+rVV10", "program": "dft", "energy_above_hull_meV_per_atom": 30, "band_gap_eV": 1.12, "magnetic_order": "antiferromagnetic"}, "notes_on_the_results": {"notes": ["The remaining notes are on the crystal's structure and ground state.", "The crystal's relaxation moved far from the starting structure.", "The crystal's strongest bonds, judged by their lengths, formed chains before its relaxation, and now form a three-dimensional network.", "Relaxing the crystal in its magnetic order failed or led to another order, so its structure is not its own minimum."]}, "run_times": {"this_property": ["HSE06 single point with band energies, 2 runs (24 atoms, 18 k-points, bands at 7 k-points, spin-polarised): 25 to 26 min each on 32 vCPUs (Intel Xeon).", "PBEsol+U single point, 2 runs (24 atoms, 8 k-points, spin-polarised): 46 s to 4.1 min each on 4 vCPUs (Intel Xeon).", "PBEsol+U search for the lowest filling of the orbitals (24 atoms, 8 k-points, spin-polarised, light settings): 4.0 min on 4 vCPUs (Intel Xeon).", "Together these used 28 vCPU-hours."]}}